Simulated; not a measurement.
{"formula": "SrLu2O4", "space_group": "Pnma", "property": "point defect", "of": {"defect": "La on Sr's site"}, "method": {"name": "HSE06 supercell at one k-point, with the atoms held where r²SCAN left them after a search in PBEsol, and corrected for its size", "program": "VASP 6.6.1, with our DFT code for the band gap and the permittivities, and pydefect 0.10.1 for the correction"}, "notes": ["Charges from +1 to −1 were calculated, in a supercell of 84 atoms whose images lie 10.0 Å apart. There, at one mean-value k-point, away from Γ, VASP relaxed ten defect structures with PBEsol, and then, with r²SCAN, the best at each charge that the defect held. A relaxation stops, often at its first step in the second functional, once it is predicted to gain under 4 meV more in the first or 8 meV in the second, and that gain is counted. One that runs out of steps may have up to 50 meV left. The size correction (after Kumagai and Oba) uses a static permittivity of 15.9 to 17.7 by axis.", "Only the nearest neighbours are listed, so longer bonds may be left out.", "The remaining notes are on the crystal's structure and ground state.", "The gap in r²SCAN is typically 20 to 30% too narrow, by our tests."], "caution": "Some of these results are doubtful; see the notes after them.", "structure": {"cell": {"a": 9.965, "b": 3.331, "c": 11.73}, "sites": [["Sr", "4c", 0.2462, 0.25, 0.1508], ["Lu", "4c", 0.0739, 0.25, 0.3883], ["Lu", "4c", 0.0786, 0.25, 0.8912], ["O", "4c", 0.0757, 0.25, 0.5762], ["O", "4c", 0.2902, 0.25, 0.8306], ["O", "4c", 0.3776, 0.25, 0.521], ["O", "4c", 0.4816, 0.25, 0.2832]], "relaxed_in": "r²SCAN", "starting_structure": "a calculated one from the Open Quantum Materials Database"}, "values": {"host_band_gap_eV": 5.3, "stable_charges": null, "transition_levels": [{"charges": "+1/0", "above_valence_band_eV": null, "below_conduction_band_eV": null}]}, "ground_state": {"method": "r²SCAN", "program": "our DFT code", "energy_above_hull_meV_per_atom": 0, "magnetic_order": "none"}, "notes_on_the_results": {"notes": ["VASP then ran HSE06 on three of the defect's structures and on the perfect cell, with the atoms held. Those are the states that were stable in r²SCAN or might become so, with any other spin that lay lowest in PBEsol but that neither of the two could hold, and the hybrid hasn't tested any other charge. The valence-band top is the perfect cell's highest level, moved by r²SCAN's step from its k-point to the true top, and the gap of 5.3 eV is HSE06's by our DFT code.", "The study in r²SCAN has these doubts. At a charge of 0 the electron settles on La, whose empty 4f levels r²SCAN puts too low, so that charge's energy and levels aren't settled. The hybrid ran only on its structures, so a level beside a charge of 0 isn't settled here either.", "As the Fermi level rises through the gap, the defect's charge seems to go from +1 to 0. (+1/0) isn't settled: at a charge of 0, the study in r²SCAN, with self-interaction taken out, traps its electron, and the hybrid binds it less than that study does, and by under 0.6 eV if at all, on a structure from that study. It isn't known whether the defect can turn negative.", "Counting from the valence-band top, the study from r²SCAN's energies, in the same gap, has (+1/0) at 4.80 eV. That study's energy at a charge of 0 isn't plain r²SCAN's, whose self-interaction tends to spread a carrier. The trapped electron's energy is taken from its orbital, as calculated in the same structure without that carrier. Not all of that study's levels are settled.", "At a charge of +1, it has 8 O at 2.48 to 2.72 Å, where Sr had 8 O at 2.57 to 2.81 Å.", "With self-interaction taken out, the study in r²SCAN traps an electron 0.50 eV from the conduction-band bottom, at a charge of 0. Methods can differ by half an eV or more on such a carrier, even on one structure.", "Where La has a partly filled d or f shell, its levels are less sure, since its structures and spins come from semilocal functionals, and a hybrid too can misplace such a shell. At a charge of −1 the extra electrons spread widely from each of the search's usual starting structures that settled in PBEsol, whose conduction band lies too low. So four distorted starting structures were relaxed again at a k-point where that band lies 0.85 eV higher. None gave a settled structure with those electrons localised in the gap. A DX centre isn't ruled out.", "These further numbers aren't settled. A state at a charge of 0 isn't counted, since a carrier is bound less than in r²SCAN with its self-interaction taken out. If it is counted, then by HSE06's own states, at +1 and 0, (+1/0) lies 0.29 eV below the conduction-band bottom.", "No starting structure put a second electron into the first one's distortion, so a state with two may lie lower than any here, which would deepen its level or add one.", "HSE06 often makes so wide a gap too narrow, by a few tenths of an eV or, in the widest, by over 2 eV, so levels may lie further from one edge or both than is given, and one just inside the true gap may be missed.", "The remaining notes are on the crystal's structure and ground state.", "Learned potentials relaxed some other structures of this formula and put them higher, and DFT didn't calculate them, so one may still be lower."], "on_the_method": {"known_error": "Twenty donors' levels were 0.13 eV from measured ones on average, but the eight deeper than 0.1 eV were 0.3 off and the worst 1.2."}}, "run_times": {"this_property": ["Our DFT code, r²SCAN single point (28 atoms, 24 k-points): 17 s on 4 vCPUs (AMD EPYC).", "Our DFT code, HSE06 single point (28 atoms, 12 k-points): 86 s on 16 vCPUs (AMD EPYC).", "Our DFT code, r²SCAN single point with band energies (28 atoms, 48 k-points, bands at 4 k-points): 30 s on 4 vCPUs (AMD EPYC).", "Our DFT code, r²SCAN DFPT Γ-point phonons, permittivity and Born charges with their ground state (28 atoms, 24 k-points, further k-points of its own for the field's response): 2.2 min on 16 vCPUs (AMD EPYC).", "pydefect, finite-size charge corrections, 17 runs: 2 to 4 s each on 4 vCPUs, summing to 47 s.", "Its runs, timed or not, include those on the perfect crystal, and the semilocal search for the defect's structures."]}}